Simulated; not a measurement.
{"step": "CHCHCHC* → CCHCHC* + H*", "face": "Ir(211)", "about": "Part of a network of reactions for the thermal atomic layer deposition of Ir on itself. The slab was cut from the crystal at rev-vdW-DF2's lattice (a = 3.859 Å), and is 8.5 Å thick, with its lowest 50% of atoms held. It has (111) terraces three atoms wide, between (100) steps. In rev-vdW-DF2's tests of this slab with Cl, CO and an adatom, a finer k-mesh than the energies' moved an energy of adsorption by up to 0.008 eV (0.4%), a wider cell (where the site was the same) by 0.009 eV (0.5%), and more held layers by 0.02 eV (1.2%), where the percentages are of those energies' mean size.", "method": "Plane-wave PAW DFT in our DFT code. rev-vdW-DF2 made the structures and vibrations, from starts that learned potentials proposed, and r²SCAN+rVV10, optB88-vdW and RPBE are single points on those structures. optB88-vdW is close kin to rev-vdW-DF2, so their agreement shows little, and RPBE has no dispersion, so it binds large fragments too weakly. A star marks what is adsorbed. Each fragment is alone in its cell on a clean face, where a film that grows is crowded and rough. Energies are electronic, with no zero-point energy unless they say so. The slab is Ir72, with its lowest 36 atoms held, in a cell of 1.09 nm² by 25 Å, with a dipole correction. Its k-mesh is 2×2 shifted for structures and 3×3 shifted for energies, which are extrapolated from a Gaussian smearing of 0.2 eV. Each energy had a search for lower electronic states. rev-vdW-DF2's also tested for a magnet, and the other methods have spin only where it found one. Wavenumbers are with the slab held still, so by the reduced mass the stretch of a bond to one of its atoms is too low, by up to about half where that atom is much the lighter. Reactants and products are each at their lowest found, and apart, from runs that aren't among those timed here. Atoms count as bonded within 1.22 times the sum of their covalent radii plus 0.1 Å, and hollows of different stacking aren't told apart.", "search": "The learned potential PET-MAD began 18 scans and 40 guesses with the bonds half made, and refined the lowest, which it also tried at 24 other places. Another learned potential climbed from 32 copies of the lowest tops. A second search began from a low pose of CHCHCHC* that DFT had relaxed, and DFT also tried pulling that apart. DFT tried 3 of the lowest paths, and a lower one may exist. Moves between sites and conformers are taken to be faster than the step. One calculator jumped between all these structures, which is the likely cause of any warning on its trajectory's energy.", "known_errors": ["Against 15 barriers of small molecules on Ru, Rh, Ir and NiAl, derived from measurements (three are those of functionals that match molecular beams, one of them RPBE), the mean absolute error was 0.41 eV (46% of the mean size) in rev-vdW-DF2, 0.50 (55%) in r²SCAN+rVV10, 0.35 (39%) in optB88-vdW and 0.16 (18%) in RPBE. On average rev-vdW-DF2 put the 7 from the gas 0.56 eV (77%) too low, the 5 splittings on the surface 0.29 eV (31%) too low and the 3 recombinations 0.28 eV (22%) too high. In rev-vdW-DF2, 29 differences between them of over 0.2 eV (0.87 on average) were 58% off, and 86% had the right sign. So rev-vdW-DF2 missed our pass mark (0.2 eV and 25%, with differences under 50% off and 85% right in sign). RPBE met it. Trends between faces are barely tested. No measured case had a halogen, a precursor or a large ligand, or was on Mo or a silicide.", "A random 162 steps were searched again on PET-MAD alone, about three times as hard and from another seed. In rev-vdW-DF2 its top was over 0.1 eV lower (about 14% of a typical barrier) in 24, and that much higher in 11. Only 10 of the lower ones were converged saddles that lead to the products, and those were at most 0.5 eV lower.", "As a test of the program alone, VASP made r²SCAN+rVV10 single points on the same structures for 1099 steps of smaller fragments without spin. Its barriers differed from our DFT code's by a mean 0.004 eV (0.6% of their mean size), and by at most 0.03."], "outcome": "The top is a saddle that was converged on DFT's forces, with a negative curvature along its mode. DFT relaxations from its two sides gave the structures before and after it. Those could stop at 0.05 eV/Å, so either may be a shelf and no true minimum.", "top_above_the_reactants_eV": {"rev-vdW-DF2": 0.61, "r²SCAN+rVV10": 0.64, "optB88-vdW": 0.73, "RPBE": 0.65, "range": "0.12 eV, 18% of their mean size (0.12 eV without RPBE)"}, "reaction_energy_eV": {"rev-vdW-DF2": -0.09, "r²SCAN+rVV10": -0.11, "optB88-vdW": 0.02, "RPBE": -0.05, "range": "0.13 eV, of values near zero (0.13 eV without RPBE)", "signs": "too near zero to tell"}, "rates": {"about": "By transition-state theory, at kT/h over the highest in free energy of the top and the two sides, with no tunnelling, diffusion or count of equivalent paths. Where two fragments meet, a constant is per site, and is to be multiplied by both coverages. The adsorbate's atoms vibrate harmonically on a rigid slab, with imaginary modes and those under 50 cm⁻¹ raised to that, which understates the entropy of what is loosely bound.", "°C": [200, 300, 400], "forward": {"rev-vdW-DF2_zero_point_change_to_the_top_eV": -0.17, "rev-vdW-DF2_prefactor_over_the_top_at_300_°C_per_s": "8.2e+12", "log10_rate_constant_per_s": {"rev-vdW-DF2": [8.1, 9.0, 9.7], "r²SCAN+rVV10": [7.8, 8.8, 9.5], "optB88-vdW": [6.9, 8.0, 8.8], "RPBE": [7.7, 8.7, 9.4], "range": [1.2, 1.0, 0.9], "range_without_RPBE": [1.2, 1.0, 0.9]}}, "backward": {"rev-vdW-DF2_zero_point_change_to_the_top_eV": -0.02, "rev-vdW-DF2_prefactor_over_the_top_at_300_°C_per_s": "1.0e+13", "log10_rate_constant_per_s": {"rev-vdW-DF2": [5.8, 7.1, 8.0], "r²SCAN+rVV10": [5.2, 6.6, 7.6], "optB88-vdW": [5.6, 7.0, 7.9], "RPBE": [5.8, 7.1, 8.0], "range": [0.6, 0.5, 0.4], "range_without_RPBE": [0.6, 0.5, 0.4]}}}, "in_rev-vdW-DF2": {"apart": {"CHCHCHC*": "C to 3 Ir; C to 1 Ir; C to 2 Ir", "CCHCHC*": "C to 3 Ir (×2); C to 1 Ir (×2)", "H*": "H to 2 Ir"}, "along_the_path": {"before": {"eV_against_the_top_on_the_structures_mesh": -0.15, "parting_C6–H7_Å": 1.15, "bonded": "C to 3 Ir (×2); C to 1 Ir (×2)"}, "top": {"eV_against_the_top_on_the_structures_mesh": 0.0, "parting_C6–H7_Å": 1.47, "bonded": "C to 3 Ir (×2); C to 1 Ir (×2); H to 1 Ir"}, "after": {"eV_against_the_top_on_the_structures_mesh": -0.71, "parting_C6–H7_Å": 3.13, "bonded": "C to 3 Ir (×2); C to 1 Ir (×2); H to 2 Ir"}}, "at_the_top": {"bonds_to_the_slab_Å": {"C1–Ir(s)": [1.99, 2.0, 2.14], "C2–Ir(s)": [2.28], "C4–Ir(s)": [2.29], "C6–Ir(s)": [2.0, 2.02, 2.2], "H7–Ir(s)": [1.71]}, "own_bonds_Å": {"C1–C2": 1.44, "C2–H3": 1.09, "C2–C4": 1.49, "C4–H5": 1.09, "C4–C6": 1.44}, "bader_charge_e": -0.65, "bader_charges_e": {"C1": -0.39, "C2": -0.05, "H3": 0.08, "C4": -0.05, "H5": 0.08, "C6": -0.35, "H7": 0.02}, "work_function_eV": {"clean": 5.53, "with_it": 5.12}, "d_band_centre_of_the_bonded_atoms_when_clean_eV": -2.05, "largest_move_of_a_slab_atom_Å": 0.23, "wavenumbers_cm-1": "821i 228 252 350 374 450 482 518 559 611 762 784 842 948 1104 1154 1240 1318 1800 3064 3074", "structure_Å": "C1 0.00 0.00 1.04; C2 -0.34 -1.31 1.52; H3 -1.25 -1.54 2.09; C4 0.82 -2.24 1.55; H5 0.79 -3.16 2.14; C6 2.03 -1.61 1.10; H7 3.30 -1.95 1.76; Ir(s) -0.85 -0.96 -0.68; Ir(s) -0.54 1.67 0.10; Ir(s) 1.75 0.07 0.06; Ir(s) 1.26 -2.68 -0.66; Ir(s) 3.78 -1.87 0.11"}}, "run_times": ["a search for a fragment's poses with the learned potential PET-MAD (79 atoms): 436 s on 16 vCPUs (AMD EPYC).", "a search for a step's saddles with the learned potential PET-MAD, 2 runs (79 atoms): 886 to 1,016 s each on 16 vCPUs (AMD EPYC).", "rev-vdW-DF2 search for a saddle and its ends in our DFT code, with the learned potential PET-MAD choosing the steps, 4 runs (79 atoms): 562 to 2,503 s each on 16 vCPUs (AMD EPYC, Intel Xeon).", "rev-vdW-DF2 relaxation of a slab in our DFT code (72 atoms): 37 s on 16 vCPUs (AMD EPYC).", "rev-vdW-DF2 single point on a slab in our DFT code, with a search for lower electronic states, 3 runs (72 to 79 atoms): 23 to 855 s each on 16 vCPUs (AMD EPYC, Intel Xeon).", "r²SCAN+rVV10 single point on a slab in our DFT code, with a search for lower electronic states, 2 runs (72 to 79 atoms): 120 to 714 s each on 16 vCPUs (AMD EPYC, Intel Xeon).", "optB88-vdW single point on a slab in our DFT code, with a search for lower electronic states, 2 runs (72 to 79 atoms): 48 to 52 s each on 16 vCPUs (AMD EPYC).", "RPBE single point on a slab in our DFT code, with a search for lower electronic states, 2 runs (72 to 79 atoms): 37 to 63 s each on 16 vCPUs (AMD EPYC, Intel Xeon).", "searches for saddles and their ends with a learned potential, and not DFT (79 atoms): 19 s on one shared H100.", "rev-vdW-DF2 force constants of an adsorbate by finite differences in our DFT code, 2 runs (79 atoms): 362 to 480 s each on 16 vCPUs (AMD EPYC)."]}